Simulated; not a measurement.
{"formula": "GaHPo", "space_group": "Cm", "property": "refractive index and optical absorption", "method": {"name": "r²SCAN with spin–orbit coupling, by independent particles, with the shift that would give HSE06's gap without the coupling, and without excitons, local fields or phonons", "program": "dft", "known_error": "In our tests it missed 15 measured gaps of compounds of Tl, Pb or Bi by 0.4 eV on average, mostly too low, and eight refractive indices were 4% too high."}, "notes": ["Each transition is smeared by 0.1 eV, which limits how well an onset is placed.", "Local fields would lower the index and the absorption most for light polarised perpendicular to its layers. In our tests on four layered semiconductors, that index less the one within the layers was 0.2 to 0.6 too high, so a large birefringence may be half the real one, and a small one many times too small or of the wrong sign.", "The remaining notes are on the crystal's structure and ground state.", "Nearly all the compounds of Po from which the hull is built are copies of like elements' compounds, so a missing competing phase is likelier than usual.", "Without spin–orbit coupling, the gap in r²SCAN+rVV10 of a compound of Pb, Bi or Po can be far wider than the real one, as it is in PbTe and Bi₂Te₃.", "With spin–orbit coupling a gap in r²SCAN+rVV10 is usually too narrow, so it needn't be nearer the real one than the gap without."], "caution": "Some of these results are doubtful; see the notes after them.", "structure": {"cell": {"a": 7.255, "b": 4.188, "c": 10.815, "beta": 90.39}, "sites": [["Ga", "2a", 0, 0, 0], ["Ga", "2a", -0.0019, 0, 0.7757], ["H", "2a", 0.0329, 0, 0.4103], ["H", "2a", 0.9549, 0, 0.365], ["Po", "2a", 0.6636, 0, 0.6535], ["Po", "2a", 0.6679, 0, 0.1223]], "relaxed_in": "r²SCAN+rVV10", "starting_structure": "a guess, made by putting other elements into another crystal's structure, with its cell estimated from like compounds, by learned potentials and a fit to DFT's volumes"}, "values": {"refractive_index_at_long_wavelengths": 3.03, "electronic_permittivity": 9.24, "refractive_index_at_589_nm": 3.45, "refractive_index_at_589_nm_by_polarisation": {"along c": 2.98, "along a": 3.68, "along b": 3.69}, "birefringence_at_long_wavelengths": 0.631, "birefringence_at_589_nm": 0.702, "abbe_number": null, "onset_of_direct_absorption_at_1_per_μm_eV": 1.05, "onset_above_band_gap_eV": 0.22, "onset_of_direct_absorption_at_10_per_μm_eV": 2.2, "direct_absorption_at_589_nm_per_μm": 5.9, "efficiency_of_an_ideal_solar_cell_0.5_μm_thick_by_direct_absorption_percent": 22.2}, "ground_state": {"method": "r²SCAN+rVV10", "program": "dft", "energy_above_hull_meV_per_atom": 30, "magnetic_order": "none"}, "notes_on_the_results": {"notes": ["Every transition is moved up by 0.28 eV, which without the coupling would make the least direct gap 1.65 eV, as in HSE06. The coupling narrows r²SCAN's least direct gap by 0.61 eV, to 0.77 eV, which the shift makes 1.05 eV. It narrows r²SCAN's band gap by 0.80 eV, and the same change turns the 1.62 eV in HSE06 into 0.83 eV.", "The absorption at 589 nm is rough: near that height above the edge, a sum on this k-mesh without the coupling is up to 40% off the converged absorption. The absorption that is given below without the coupling is the converged one.", "Some polarisation reaches 1 per μm at 1.05 eV, and at 1.41 eV all of them do, a spread of 0.36 eV. The first polarisation lies along b and the last along c, 90° apart.", "Up to 8 eV, the mean ε₂, smoothed by 0.1 eV, has peaks of 2.8 at 1.5 eV, 11 at 2.7 eV and 13 at 3.5 eV.", "Light of 589 nm lies above the direct gap, so the index there is the real part of a complex one, which we haven't tested and which can change fast with the wavelength. The mean index rises by 0.7060 from 656 to 486 nm, for an Abbe number of 3.5, which doesn't count, since the crystal absorbs at or near those wavelengths.", "The mean indices, the absorption, its onsets and the efficiency are from n and k averaged over the three principal polarisations, whose permittivities are the eigenvalues of the complex tensor. The electronic permittivity is the mean of those eigenvalues in the static limit, and so needn't be the mean index squared. At 589 nm the three polarisations have indices of 2.98, 3.68 and 3.69, and coefficients 4πk/λ of 1.3, 8.2 and 8.3 per μm. The onsets that are given for single polarisations are for linear ones, which needn't be these. Where the polarisations differ much, a real film or powder can be far from their mean, depending on its grains' size and orientation.", "Sunlight (AM1.5G) offers 53.0 mA/cm² above the band gap of 0.83 eV, of which a film 500 nm thick on a mirror, with no reflection at its front, absorbs 44.9 by direct transitions. With only the radiative loss of a perfect absorber with that gap, a film's efficiency would be 22.2%.", "Without the coupling, by the same functional and shift, absorption would reach 1 per μm at 1.66 eV, which is 0.04 eV above its band gap of 1.62 eV; the spread between polarisations would be 0.17 eV; at 589 nm the absorption would be 6.7 per μm and the index 3.33; a film's efficiency would be 28.2%."]}, "run_times": {"this_property": ["r²SCAN single point, 2 runs (6 atoms): 9 s (72 k-points) and 21 s (243 k-points) on 4 vCPUs (Intel Xeon).", "r²SCAN single point with band energies, 4 runs (6 atoms, 72 k-points): from 8 s (bands at 15 k-points) to 24 s (bands at 106 k-points) on 4 vCPUs (Intel Xeon), summing to 52 s.", "HSE06 single point with band energies (6 atoms, 98 k-points, bands at 6 k-points): 38 s on 16 vCPUs (Intel Xeon).", "r²SCAN+SOC single point with band energies (6 atoms, 72 k-points, with a search for the band edges over many further k-points): 3.7 min on 16 vCPUs (Intel Xeon).", "r²SCAN+SOC single point with independent-particle optics (6 atoms, 432 k-points, 3,456-point k-mesh for the optics, 60 empty bands): 32 min on 16 vCPUs (Intel Xeon).", "r²SCAN single point with independent-particle optics (6 atoms, 432 k-points, 3,456-point k-mesh for the optics, 30 empty bands): 3.7 min on 16 vCPUs (Intel Xeon).", "r²SCAN single point with independent-particle optics (6 atoms, 120 k-points, 30 empty bands, k·p interpolation between the k-points): 6.8 min on 4 vCPUs (Intel Xeon).", "Together these used 11 vCPU-hours."]}}